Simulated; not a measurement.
{"formula": "BaPd3Sn", "space_group": "Imma", "property": "orbital make-up of the electronic states", "method": {"name": "r²SCAN, with Löwdin's projections of the states", "program": "our DFT code", "known_error": "In our tests on 61 crystals, our DFT code and VASP agreed within 0.05 eV on a centre and 1 point on a share nine times in ten, but another choice of orbitals often changes a share by 10 to 60% of itself, and typically moves a centre by 0.1 eV, or by 0.3 for an early metal's d and 0.7 for a metal's p."}, "notes": ["Our DFT code projects the states on free atoms' orbitals, made orthogonal by Löwdin's method, and our own script averages over energy, so counts and shares are approximate.", "A shell's centre is the mean energy of the middle 80% of its filled states, over all its element's atoms, and its marks are the means around their 10% and 90% points. Its count includes its share of the bonds, so a formally empty shell has one too.", "Energies are from the Fermi level, and states are counted down to −12 eV, or −17 for Ba 5p, Sn 5s and Sn 5p. A shell may have gaps between its marks, so its centre is a mean and needn't be a level. Weight in a distant band can pull a mark far out, and the centre too.", "Densities of states are of both spins, and are converged to about 5%, except beside narrow peaks and in dips. Those at the Fermi level are averaged over about 0.1 eV, so beside a steep edge they take in its tail.", "The rest of the states lies in shells that aren't named, such as most elements' outer s, or in no orbital, as between the atoms. Most metals' empty p shells aren't projected on, so their neighbours' counts and shares take in part of that weight.", "The empty d shell of Ba is projected on for the shares, and not for the counts.", "The d shell of Ba is wide enough to take in part of the neighbours' states, so its weight at the Fermi level can be too high.", "These states are calculated without spin–orbit coupling, which would split Ba 5p and Sn 5p."], "structure": {"cell": {"a": 5.75, "b": 9.518, "c": 8.79}, "sites": [["Ba", "4e", 0, 0.25, 0.4532], ["Pd", "4e", 0, 0.25, 0.8608], ["Pd", "8g", 0.25, 0.5287, 0.25], ["Sn", "4a", 0, 0, 0]], "relaxed_in": "r²SCAN", "starting_structure": "a calculated one from the Alexandria database"}, "values": {"filled_shells": {"Ba 5p": {"electrons_per_atom": 6.0, "centre_eV": -13.68, "lower_mark_eV": -13.8, "upper_mark_eV": -13.5}, "Pd 4d": {"electrons_per_atom": 9.5, "centre_eV": -2.79, "lower_mark_eV": -4.2, "upper_mark_eV": -1.5}, "Sn 5s": {"electrons_per_atom": 1.4, "centre_eV": -7.95, "lower_mark_eV": -8.8, "upper_mark_eV": -3.1}, "Sn 5p": {"electrons_per_atom": 2.9, "centre_eV": -2.88, "lower_mark_eV": -5.2, "upper_mark_eV": -0.5}}, "states_at_the_fermi_level_per_eV_per_atom": 0.43, "mean_states_per_eV_per_atom_in_ranges_from_the_fermi_level": {"−1.5 to 0 eV": 0.53, "−0.3 to 0 eV": 0.41, "0 to 0.3 eV": 0.49, "0 to 1.5 eV": 0.44}, "shares_at_the_fermi_level_percent": {"Sn 5p": 34, "Pd 4d": 33, "Ba 5d": 11, "Sn 5s": 2, "the rest": 19}, "states_at_the_fermi_level_per_eV_per_atom_of_its_element": {"Ba 5d": 0.25, "Pd 4d": 0.24, "Sn 5s": 0.04, "Sn 5p": 0.75}}, "ground_state": {"method": "r²SCAN", "program": "our DFT code", "energy_above_hull_meV_per_atom": 35, "magnetic_order": "none"}, "notes_on_the_results": {"notes": ["Within 1.5 eV of the Fermi level the density of states, per eV and atom and averaged over about 0.1 eV, is highest (1.34) at the lower end of that range. Within 1.5 eV of the Fermi level it is lowest (0.19) at −0.50 eV."]}, "run_times": {"this_property": ["Our DFT code, r²SCAN single point with density of states, 2 runs (10 atoms, 7×7×7 k-mesh, 14×14×14 k-mesh for the density of states): 37 to 51 s each on 16 vCPUs (AMD EPYC).", "Of these, the runs added for the analysis of the shells (methods run: r²SCAN) used 9.9 vCPU-minutes.", "Of these, the runs added for the analysis of the Fermi level (methods run: r²SCAN) used 14 vCPU-minutes.", "A calculation may also rest on runs that weren't added for it."]}}